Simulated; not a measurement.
{"formula": "C9H13AgBr2N4S", "space_group": "P-1", "property": "electric field gradients and quadrupole couplings", "method": {"name": "r²SCAN+rVV10", "program": "dft", "known_error": "In our tests on 74 crystals, 83 quadrupole couplings of various elements lay typically 10% from the measured ones, and within 25% four times in five, though small ones can be far off."}, "notes": ["The gradients are for atoms at rest. Vzz is the tensor's principal value of largest size. A coupling is the size of eQVzz/h, for the isotope's tabulated quadrupole moment Q (Stone, IAEA, INDC(NDS)-0833, 2021). A site's number counts its element's sites in the structure's order.", "Our tests had no ²H, and no ¹⁴N in a molecule. Where water or a CH₃, NH₃ or NH₄ group turns, a measured coupling is an average, and can be far smaller.", "The remaining notes are on the crystal's structure and ground state.", "r²SCAN+rVV10 puts Cu's and Ag's filled d levels too high, so such a compound's gap is typically 0.6 to 1.1 eV too narrow, and can close."], "caution": "Some of these results are doubtful; see the notes after them.", "structure": {"cell": {"a": 9.312, "b": 9.339, "c": 10.172, "alpha": 66.6, "beta": 68.75, "gamma": 64.39}, "sites": [["Ag", "2i", 0.0086, 0.4216, 0.1615], ["C", "2i", 0.089, 0.8525, 0.2869], ["C", "2i", 0.1622, 0.9224, 0.6427], ["C", "2i", 0.196, 0.0895, 0.7241], ["C", "2i", 0.3453, 0.9765, 0.6886], ["C", "2i", 0.3811, 0.207, 0.9037], ["C", "2i", 0.3868, 0.4781, 0.7231], ["C", "2i", 0.4319, 0.4839, 0.206], ["C", "2i", 0.4532, 0.6292, 0.1171], ["C", "2i", 0.4503, 0.7374, 0.584], ["N", "2i", 0.0848, 0.0525, 0.6952], ["N", "2i", 0.3213, 0.8739, 0.6377], ["N", "2i", 0.4368, 0.3482, 0.838], ["N", "2i", 0.4692, 0.5812, 0.696], ["H", "2i", 0.1104, 0.7526, 0.3879], ["H", "2i", 0.1061, 0.8636, 0.6128], ["H", "2i", 0.1262, 0.8008, 0.1962], ["H", "2i", 0.1554, 0.9348, 0.2635], ["H", "2i", 0.1578, 0.1926, 0.7663], ["H", "2i", 0.2495, 0.2496, 0.9143], ["H", "2i", 0.3559, 0.4214, 0.2095], ["H", "2i", 0.4001, 0.7175, 0.0259], ["H", "2i", 0.4048, 0.1458, 0.0133], ["H", "2i", 0.4199, 0.7304, 0.4934], ["H", "2i", 0.4662, 0.9571, 0.6946], ["H", "2i", 0.4354, 0.2372, 0.4537], ["H", "2i", 0.4451, 0.1216, 0.8359], ["S", "2i", 0.2511, 0.5072, 0.6327], ["Br", "2i", 0.1038, 0.6842, 0.9916], ["Br", "2i", 0.2286, 0.1677, 0.3058]], "relaxed_in": "r²SCAN+rVV10", "starting_structure": "a measured one from the Crystallography Open Database"}, "values": {"sites": {"Ag": {"Vzz_1e21_V_per_m2": 3.14, "asymmetry": 0.55}, "C1": {"Vzz_1e21_V_per_m2": 4.24, "asymmetry": 0.1}, "C2": {"Vzz_1e21_V_per_m2": -2.07, "asymmetry": 0.02}, "C3": {"Vzz_1e21_V_per_m2": -2.7, "asymmetry": 0.29}, "C4": {"Vzz_1e21_V_per_m2": -2.69, "asymmetry": 0.47}, "C5": {"Vzz_1e21_V_per_m2": 3.76, "asymmetry": 0.18}, "C6": {"Vzz_1e21_V_per_m2": -1.09, "asymmetry": 0.23}, "C7": {"Vzz_1e21_V_per_m2": -2.65, "asymmetry": 0.56}, "C8": {"Vzz_1e21_V_per_m2": -2.39, "asymmetry": 0.6}, "C9": {"Vzz_1e21_V_per_m2": -3.95, "asymmetry": 0.81}, "N1": {"Vzz_1e21_V_per_m2": -4.12, "asymmetry": 0.09, "isotope": "14N", "quadrupole_coupling_size_MHz": 2.04, "highest_NQR_line_MHz": 1.57}, "N2": {"Vzz_1e21_V_per_m2": -5.26, "asymmetry": 0.08, "isotope": "14N", "quadrupole_coupling_size_MHz": 2.6, "highest_NQR_line_MHz": 2.0}, "N3": {"Vzz_1e21_V_per_m2": -5.77, "asymmetry": 0.05, "isotope": "14N", "quadrupole_coupling_size_MHz": 2.85, "highest_NQR_line_MHz": 2.18}, "N4": {"Vzz_1e21_V_per_m2": -6.76, "asymmetry": 0.12, "isotope": "14N", "quadrupole_coupling_size_MHz": 3.34, "highest_NQR_line_MHz": 2.61}, "H1": {"Vzz_1e21_V_per_m2": 2.69, "asymmetry": 0.07, "isotope": "2H", "quadrupole_coupling_size_MHz": 0.186, "highest_NQR_line_MHz": 0.143}, "H2": {"Vzz_1e21_V_per_m2": 2.78, "asymmetry": 0.1, "isotope": "2H", "quadrupole_coupling_size_MHz": 0.192, "highest_NQR_line_MHz": 0.149}, "H3": {"Vzz_1e21_V_per_m2": 2.69, "asymmetry": 0.09, "isotope": "2H", "quadrupole_coupling_size_MHz": 0.186, "highest_NQR_line_MHz": 0.144}, "H4": {"Vzz_1e21_V_per_m2": 2.63, "asymmetry": 0.1, "isotope": "2H", "quadrupole_coupling_size_MHz": 0.182, "highest_NQR_line_MHz": 0.141}, "H5": {"Vzz_1e21_V_per_m2": 2.85, "asymmetry": 0.11, "isotope": "2H", "quadrupole_coupling_size_MHz": 0.197, "highest_NQR_line_MHz": 0.153}, "H6": {"Vzz_1e21_V_per_m2": 2.65, "asymmetry": 0.08, "isotope": "2H", "quadrupole_coupling_size_MHz": 0.183, "highest_NQR_line_MHz": 0.141}, "H7": {"Vzz_1e21_V_per_m2": 2.79, "asymmetry": 0.1, "isotope": "2H", "quadrupole_coupling_size_MHz": 0.193, "highest_NQR_line_MHz": 0.149}, "H8": {"Vzz_1e21_V_per_m2": 2.95, "asymmetry": 0.09, "isotope": "2H", "quadrupole_coupling_size_MHz": 0.204, "highest_NQR_line_MHz": 0.158}, "H9": {"Vzz_1e21_V_per_m2": 2.74, "asymmetry": 0.1, "isotope": "2H", "quadrupole_coupling_size_MHz": 0.189, "highest_NQR_line_MHz": 0.146}, "H10": {"Vzz_1e21_V_per_m2": 2.65, "asymmetry": 0.07, "isotope": "2H", "quadrupole_coupling_size_MHz": 0.183, "highest_NQR_line_MHz": 0.141}, "H11": {"Vzz_1e21_V_per_m2": 2.71, "asymmetry": 0.11, "isotope": "2H", "quadrupole_coupling_size_MHz": 0.187, "highest_NQR_line_MHz": 0.145}, "H12": {"Vzz_1e21_V_per_m2": 2.6, "asymmetry": 0.07, "isotope": "2H", "quadrupole_coupling_size_MHz": 0.18, "highest_NQR_line_MHz": 0.138}, "H13": {"Vzz_1e21_V_per_m2": 2.73, "asymmetry": 0.08, "isotope": "2H", "quadrupole_coupling_size_MHz": 0.189, "highest_NQR_line_MHz": 0.145}, "S": {"Vzz_1e21_V_per_m2": 21.8, "asymmetry": 0.64, "isotope": "33S", "quadrupole_coupling_size_MHz": 36.6, "highest_NQR_line_MHz": 19.5}, "Br1": {"Vzz_1e21_V_per_m2": 16.0, "asymmetry": 0.71, "Vzz_axis": "at 28° to its shortest bond (to Ag)", "isotope": "79Br", "quadrupole_coupling_size_MHz": 119, "highest_NQR_line_MHz": 64.6}, "Br2": {"Vzz_1e21_V_per_m2": 13.5, "asymmetry": 0.1, "Vzz_axis": "towards a neighbouring Ag", "isotope": "79Br", "quadrupole_coupling_size_MHz": 100, "highest_NQR_line_MHz": 50.3}}}, "ground_state": {"method": "r²SCAN+rVV10", "program": "dft", "energy_above_hull_meV_per_atom": 214, "magnetic_order": "none"}, "notes_on_the_results": {"notes": ["By Löwdin's projections, Br1's p orbital along the axis of Vzz holds 1.81 electrons, and the two across it 1.92 each on average; Br2's p orbital along the axis of Vzz holds 1.83 electrons, and the two across it 1.94 each on average. These counts move charge from anions to cations, so they compare only between sites with like neighbours, and to about 0.03 electron. In our tests an imbalance of under 0.2 electron followed the gradient poorly.", "Where the asymmetry is near 1, Vzz's sign and axis say little."]}, "run_times": {"this_property": ["r²SCAN+rVV10 single point with electric field gradients (60 atoms, 60 k-points): 33 s on 16 vCPUs (Intel Xeon).", "r²SCAN+rVV10 single point (60 atoms, 60 k-points): 31 s on 16 vCPUs (AMD EPYC).", "Together these used 17 vCPU-minutes."]}}